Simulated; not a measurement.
{"material": "amorphous SiO₂/largely crystalline HfO₂ with an oxide layer of Be", "family": "dipole layers between amorphous silica and largely crystalline hafnia", "design": {"dopant": "Be", "codopant": null, "share": 50}, "added_cations_1e14_per_cm2": {"Be": 7.26}, "method": "Learned potentials made this structure. NEP89 quenched the two films, and PET-MAD relaxed them, and then, with every mass set to 25 u, melted the middle of the stack at 5000 K, held it at 3200 K for 4.5 ps, cooled it to 1400 K in 9 ps and then to 100 K, and relaxed it. r²SCAN at 500 eV (PAW, Γ point, dipole correction) then relaxed it for up to 12 steps, towards 0.12 eV/Å. Atoms tagged 0 stayed where the potentials put them, and those tagged 2 moved as one body. The undoped stacks' and crystalline oxides' values were calculated beforehand in the DFT code, with the same PAW files. A threshold shift is the vacuum step of a blank, which is the same stack with a layer of HfO₂, less this stack's.", "check_against_measurements": "This method missed its check: for six elements, differences between mean shifts were 0.32 V off, where 0.25 was allowed and predicting no change gives 0.44. That supports a large change's direction, and not its size. The other quantities are unchecked. No measured shift was compared for Be.", "limits": "There is no silicon channel, gate metal or fixed charge, and the layer was put at the interface by hand. The potentials have no explicit long-range electrostatics. PET-MAD's energies favour large dipoles more than r²SCAN's do, so it probably exaggerates differences between layers. The slab's free faces can set its gap. The melt's height is fixed by an assumed volume for each oxide, which the added thickness mostly repeats.", "note": "This is one small glass. Its step scatters from glass to glass by 0.6 to 1.2 V, depending on the layer, so only the mean of many is a prediction. A state's shares are as the DFT code divides it among the atoms, and another division would give other shares.", "zero_of_the_shifts": "The blank only adds HfO₂ to HfO₂, which should shift nothing, yet its vacuum step lies 0.26 ± 0.05 V from that of the stack with no layer, for an unknown cause. So the zero of these shifts is unsure by about that much, and those from the blank were mostly more negative than the measured ones.", "threshold_shift_of_all_cells_V": {"mean": 0.151, "standard_error": 0.078, "cells": 127, "mean_from_the_stack_with_no_layer": 0.411}, "r2SCAN": {"vacuum_step_hafnia_less_silica_eV": -3.099, "slab_gap_eV": 3.141, "highest_filled_state_shares": {"O": 0.96, "Si": 0.03, "Hf": 0.01, "Be": 0.01}, "lowest_empty_state_shares": {"O": 0.39, "Si": 0.01, "Hf": 0.6, "Be": 0.0}, "threshold_shift_V": 1.423, "largest_force_left_eV_per_angstrom": 0.117, "dopants": {"Be": {"effective_coordination_number": 3.06, "oxygen_bond_angstrom": 1.575, "share_of_its_oxygens_on_Si": 0.26, "share_of_its_oxygens_on_Hf": 0.79}}, "Si_O_Si_bridges": 42, "oxygens_on_one_Si": 13, "O_O_bonds": 0}, "structure_from_the_learned_potentials": {"cell_angstrom": [10.5, 10.5, 28.0], "elements": "O O O O Si O O Si Si Si O O Si O O O O Si Si O O O O O Si Si O Si O O O O O Si Si Si O Si Si Si Si O O O O O O Si O O O O O O O O O O Si Si Si O O Si O O Si O O O Si O O O Hf O O Hf O O O Hf O O Hf O Hf Hf O O O O Hf Hf Hf O O O Hf Hf O O O O O O O Hf Hf Hf Hf O O Hf Hf O O O O Hf O O Hf Hf O Hf O Hf O O O Hf O O O O O O Hf O O O O O Be Be O O Be O O Be Be O Be Be Be O O O", "tags": "0100101111100111011011101001101010000000011100100110101000010000011011102121121212222122211211122112222222111111122211111211211212121212222212111111111111111111", "positions_angstrom": [[6.782, 2.084, 7.729], [9.568, 7.728, 11.025], [2.41, 1.189, 8.526], [6.141, 0.869, 5.489], [2.717, 8.698, 10.905], [6.708, 7.78, 6.758], [4.969, 4.092, 13.92], [10.342, 2.173, 11.087], [9.824, 4.873, 9.933], [6.276, 0.327, 14.062], [3.82, 1.197, 10.907], [4.824, 8.987, 5.61], [7.979, 6.825, 7.176], [3.065, 7.716, 14.36], [4.904, 5.8, 10.293], [0.265, 5.427, 11.147], [10.348, 5.186, 8.411], [2.813, 2.027, 9.919], [8.31, 7.191, 10.101], [9.706, 1.882, 8.132], [7.78, 10.447, 13.838], [5.427, 9.989, 15.221], [8.372, 5.573, 10.141], [5.014, 4.557, 7.926], [5.338, 1.253, 11.451], [10.426, 5.354, 6.796], [1.465, 5.712, 6.344], [0.384, 6.952, 11.728], [2.19, 9.346, 9.529], [2.702, 5.34, 8.621], [1.435, 2.225, 10.732], [10.083, 3.88, 6.239], [0.503, 7.137, 13.319], [9.359, 0.531, 8.966], [7.016, 2.098, 6.116], [4.957, 0.007, 6.217], [5.346, 5.989, 5.668], [6.513, 0.741, 8.586], [1.21, 9.049, 8.249], [5.143, 7.518, 6.277], [9.977, 2.309, 6.585], [6.838, 7.603, 10.68], [9.619, 3.332, 10.226], [3.94, 6.355, 16.791], [9.336, 6.486, 6.3], [7.905, 10.429, 8.605], [2.548, 9.604, 12.234], [2.366, 6.455, 7.494], [0.948, 1.643, 6.25], [5.47, 0.072, 12.635], [6.214, 0.989, 10.135], [7.331, 5.355, 7.365], [10.027, 2.28, 12.62], [8.602, 1.874, 5.776], [3.676, 3.414, 9.801], [1.222, 7.476, 8.04], [6.362, 3.542, 5.716], [3.753, 7.246, 7.14], [2.174, 0.802, 6.93], [5.337, 7.13, 11.148], [5.979, 4.816, 6.646], [10.334, 9.829, 8.525], [5.356, 10.391, 7.815], [4.13, 4.898, 9.242], [1.809, 9.721, 6.902], [1.818, 7.378, 11.098], [6.325, 3.201, 13.606], [3.577, 0.885, 6.11], [9.639, 0.814, 10.517], [6.054, 2.577, 12.117], [7.326, 8.112, 18.75], [8.545, 7.534, 8.495], [7.551, 5.608, 20.684], [8.953, 7.51, 18.677], [2.299, 6.728, 20.981], [6.259, 6.828, 18.747], [7.657, 1.128, 17.078], [9.301, 1.476, 20.982], [1.626, 2.695, 15.07], [7.549, 8.135, 20.492], [8.816, 6.8, 15.748], [4.049, 4.144, 22.081], [4.041, 2.887, 20.498], [5.799, 8.1, 22.444], [2.299, 1.479, 20.982], [7.809, 3.78, 13.974], [5.801, 6.726, 20.976], [4.048, 9.393, 22.079], [2.302, 5.294, 22.511], [10.5, 4.502, 17.095], [2.378, 4.112, 18.173], [0.546, 8.134, 20.495], [5.997, 10.371, 17.266], [0.597, 2.971, 18.324], [9.662, 8.243, 16.753], [5.802, 5.292, 22.504], [0.547, 2.885, 20.5], [7.606, 4.251, 17.056], [7.366, 2.759, 18.363], [5.8, 1.477, 20.981], [9.3, 2.849, 22.452], [2.297, 8.101, 22.45], [5.799, 0.041, 22.507], [2.3, 0.043, 22.508], [4.049, 0.362, 20.689], [7.549, 2.884, 20.497], [9.271, 2.243, 18.901], [4.404, 6.137, 14.443], [4.045, 2.864, 18.303], [8.923, 4.916, 15.656], [2.178, 0.047, 17.287], [4.67, 3.798, 16.602], [2.571, 4.946, 14.954], [0.549, 9.39, 22.079], [7.55, 9.389, 22.078], [9.3, 0.039, 22.509], [5.729, 4.025, 18.814], [1.956, 6.923, 18.825], [6.12, 6.081, 15.428], [5.734, 5.453, 17.252], [5.706, 1.463, 18.722], [7.55, 0.36, 20.69], [3.651, 2.785, 15.062], [3.382, 9.848, 13.969], [9.299, 8.098, 22.447], [2.062, 5.87, 17.067], [2.044, 10.137, 15.394], [7.551, 4.143, 22.077], [0.751, 9.188, 17.945], [9.298, 5.292, 22.506], [0.381, 1.414, 16.998], [0.55, 4.141, 22.084], [9.467, 9.98, 15.831], [5.798, 2.852, 22.449], [6.011, 9.278, 19.031], [0.55, 0.358, 20.689], [0.552, 5.607, 20.69], [2.298, 2.851, 22.454], [9.301, 6.726, 20.977], [4.041, 8.137, 20.495], [0.938, 7.215, 16.025], [4.048, 5.61, 20.69], [5.187, 6.774, 12.718], [10.26, 4.283, 14.336], [4.482, 8.999, 19.164], [9.018, 0.28, 14.557], [3.568, 1.315, 13.832], [2.247, 1.602, 18.864], [9.218, 0.931, 16.52], [3.866, 9.618, 17.917], [6.086, 1.89, 14.602], [1.25, 4.121, 14.613], [9.382, 2.997, 13.765], [4.296, 8.306, 10.74], [1.029, 8.141, 18.991], [1.482, 7.364, 14.475], [0.465, 1.843, 15.476], [7.507, 8.89, 17.28], [3.711, 1.513, 16.733], [9.478, 1.744, 15.017]]}, "structure_after_r2SCAN": {"cell_angstrom": [10.5, 10.5, 28.0], "elements": "O O O O Si O O Si Si Si O O Si O O O O Si Si O O O O O Si Si O Si O O O O O Si Si Si O Si Si Si Si O O O O O O Si O O O O O O O O O O Si Si Si O O Si O O Si O O O Si O O O Hf O O Hf O O O Hf O O Hf O Hf Hf O O O O Hf Hf Hf O O O Hf Hf O O O O O O O Hf Hf Hf Hf O O Hf Hf O O O O Hf O O Hf Hf O Hf O Hf O O O Hf O O O O O O Hf O O O O O Be Be O O Be O O Be Be O Be Be Be O O O", "tags": "0100101111100111011011101001101010000000011100100110101000010000011011102121121212222122211211122112222222111111122211111211211212121212222212111111111111111111", "positions_angstrom": [[6.782, 2.084, 7.729], [9.559, 7.755, 10.978], [2.41, 1.189, 8.526], [6.141, 0.869, 5.489], [2.691, 8.694, 10.858], [6.708, 7.78, 6.758], [4.77, 4.145, 13.78], [10.29, 2.211, 11.046], [9.774, 4.884, 9.909], [6.126, 0.396, 13.964], [3.718, 1.17, 10.842], [4.824, 8.987, 5.61], [7.979, 6.825, 7.176], [2.986, 7.792, 14.287], [4.896, 5.83, 10.276], [0.23, 5.431, 11.113], [10.348, 5.186, 8.411], [2.756, 2.065, 9.881], [8.291, 7.216, 10.085], [9.706, 1.882, 8.132], [7.626, 10.548, 13.686], [5.275, 10.054, 15.114], [8.332, 5.598, 10.143], [5.014, 4.557, 7.926], [5.222, 1.254, 11.367], [10.426, 5.354, 6.796], [1.465, 5.712, 6.344], [0.364, 6.965, 11.656], [2.205, 9.361, 9.494], [2.702, 5.34, 8.621], [1.375, 2.311, 10.677], [10.083, 3.88, 6.239], [0.456, 7.179, 13.24], [9.359, 0.531, 8.966], [7.016, 2.098, 6.116], [4.957, 0.007, 6.217], [5.346, 5.989, 5.668], [6.513, 0.741, 8.586], [1.21, 9.049, 8.249], [5.143, 7.518, 6.277], [9.977, 2.309, 6.585], [6.824, 7.646, 10.664], [9.517, 3.351, 10.209], [3.798, 6.423, 16.668], [9.336, 6.486, 6.3], [7.905, 10.429, 8.605], [2.436, 9.617, 12.159], [2.366, 6.455, 7.494], [0.948, 1.643, 6.25], [5.299, 0.094, 12.573], [6.176, 0.969, 10.126], [7.331, 5.355, 7.365], [9.967, 2.324, 12.584], [8.602, 1.874, 5.776], [3.669, 3.426, 9.818], [1.222, 7.476, 8.04], [6.362, 3.542, 5.716], [3.753, 7.246, 7.14], [2.174, 0.802, 6.93], [5.325, 7.173, 11.101], [5.979, 4.816, 6.646], [10.334, 9.829, 8.525], [5.356, 10.391, 7.815], [4.13, 4.898, 9.242], [1.809, 9.721, 6.902], [1.817, 7.355, 11.037], [6.128, 3.255, 13.48], [3.577, 0.885, 6.11], [9.628, 0.821, 10.518], [5.888, 2.607, 12.014], [7.131, 8.178, 18.577], [8.545, 7.534, 8.495], [7.336, 5.694, 20.503], [8.746, 7.552, 18.514], [2.085, 6.813, 20.8], [6.059, 6.899, 18.59], [7.452, 1.19, 16.921], [9.087, 1.562, 20.801], [1.409, 2.818, 14.93], [7.334, 8.22, 20.311], [8.661, 6.924, 15.553], [3.835, 4.23, 21.9], [3.826, 2.973, 20.317], [5.585, 8.186, 22.263], [2.084, 1.564, 20.801], [7.605, 3.856, 13.823], [5.587, 6.812, 20.795], [3.834, 9.479, 21.898], [2.088, 5.379, 22.33], [10.269, 4.579, 16.925], [2.172, 4.196, 18.022], [0.332, 8.22, 20.314], [5.789, 10.44, 17.136], [0.382, 3.073, 18.13], [9.486, 8.342, 16.584], [5.588, 5.378, 22.324], [0.333, 2.97, 20.319], [7.427, 4.325, 16.928], [7.165, 2.82, 18.186], [5.586, 1.562, 20.8], [9.086, 2.934, 22.272], [2.082, 8.186, 22.269], [5.585, 0.126, 22.326], [2.086, 0.128, 22.328], [3.834, 0.447, 20.508], [7.334, 2.97, 20.316], [9.065, 2.306, 18.725], [4.295, 6.193, 14.326], [3.822, 2.933, 18.133], [8.636, 5.037, 15.445], [1.961, 0.127, 17.117], [4.469, 3.863, 16.449], [2.354, 5.078, 14.844], [0.335, 9.475, 21.899], [7.336, 9.474, 21.897], [9.086, 0.125, 22.328], [5.521, 4.082, 18.673], [1.764, 7.016, 18.667], [6.027, 6.062, 15.307], [5.551, 5.493, 17.133], [5.49, 1.53, 18.557], [7.336, 0.445, 20.51], [3.422, 2.86, 14.902], [3.254, 9.91, 13.868], [9.084, 8.183, 22.266], [1.905, 5.954, 16.901], [1.85, 10.19, 15.242], [7.337, 4.228, 21.896], [0.535, 9.29, 17.817], [9.084, 5.377, 22.326], [0.198, 1.495, 16.835], [0.336, 4.227, 21.903], [9.301, 10.073, 15.662], [5.584, 2.938, 22.268], [5.795, 9.334, 18.876], [0.336, 0.444, 20.508], [0.337, 5.692, 20.51], [2.084, 2.937, 22.273], [9.087, 6.811, 20.797], [3.827, 8.222, 20.314], [0.798, 7.334, 15.915], [3.834, 5.696, 20.509], [5.157, 6.824, 12.674], [10.039, 4.402, 14.204], [4.269, 9.042, 18.978], [8.871, 0.385, 14.387], [3.381, 1.383, 13.709], [2.043, 1.682, 18.699], [8.993, 1.015, 16.349], [3.652, 9.692, 17.756], [5.911, 1.957, 14.497], [1.029, 4.257, 14.495], [9.225, 3.088, 13.643], [4.278, 8.349, 10.726], [0.828, 8.219, 18.823], [1.402, 7.446, 14.388], [0.256, 1.951, 15.325], [7.328, 8.984, 17.137], [3.486, 1.59, 16.566], [9.259, 1.858, 14.904]]}, "run_times": ["melt and quench of 2 cells with the learned potential PET-MAD, 64 runs (160 atoms): 2,552 to 5,423 s each on 4 vCPUs (AMD EPYC, Intel Xeon).", "r²SCAN relaxation, 127 runs (160 atoms): 100 to 763 s each on 16 vCPUs (AMD EPYC, Intel Xeon).", "HSE06 single point, 4 runs (160 atoms): 381 to 795 s each on 16 vCPUs (AMD EPYC, Intel Xeon)."]}